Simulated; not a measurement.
{"formula": "YbGa2H2", "space_group": "P-3m1", "property": "optical response and colour of a metal", "method": {"name": "r²SCAN", "program": "dft", "known_error": "In our tests on 21 metals, its reflectance near 633 nm missed the measured one by 4 percentage points in the median, but by 19 to 28 in copper, TiN and AuAl₂, and in an earlier test by 38 in VN."}, "notes": ["The spectrum is that of independent particles, without local fields or spin–orbit coupling. The free electrons' damping isn't calculated, but taken as 0.1 eV. The transitions between bands are smeared by 0.1 eV, and their lifetimes, which would smooth peaks and dips, are left out.", "A reflectance is a flat surface's at normal incidence, and the colour is that of its mirror reflection in daylight. They and ε are means over polarisations. The film is free-standing and has that mean ε, and the sunlight is AM1.5G. The sphere is far smaller than the wavelength, and a value for a range is a mean over photon energy.", "Correlation, which makes the electrons of a narrow f band heavier, is left out, so the real plasma energies are probably lower. r²SCAN misplaces the f levels of Yb, so the transitions from or to them are unreliable.", "The lowest plasmon is taken as the first energy at which ε₁ rises through zero with an ε₂ under 2, or under 5 if that zero is sharp. The strongest peak of energy loss can lie far higher. Over 8 eV ε₁ often grazes zero, so the plasmon can be many eV wide, and another zero could have counted. Its energy hasn't been tested against measurement.", "The remaining notes are on the crystal's structure and ground state.", "r²SCAN binds trivalent Yb too weakly, by about 0.6 eV for each Yb atom beyond its usual error, and divalent YbCl₂ by 0.4, in our tests against measurement. It also puts Yb's filled 4f levels too high, which narrows the gap of a compound of divalent Yb or closes it."], "values": {"unscreened_plasma_energy_of_free_electrons_eV": 2.12, "least_unscreened_plasma_energy_over_polarisations_eV": 1.97, "polarisation_of_plasmon_and_onset": "along c", "lowest_plasmon_eV": 14.46, "interband_onset_eV": null, "reflectance_percent": {"450 nm": 44, "550 nm": 43, "633 nm": 42, "650 nm": 41}, "permittivity_at_633_nm": {"ε1": 13, "ε2": 14}, "interband_ε2": {"0.5 eV": 23, "0.75 eV": 20, "1 eV": 17, "1.25 eV": 11, "1.5 eV": 10, "2 eV": 14, "3 eV": 15, "5 eV": 9.2}, "colour_CIELAB": {"L*": 72, "a*": -1, "b*": -1, "C*": 1}, "sunlight_absorbed_by_an_opaque_piece_percent": 56, "daylight_through_a_10_nm_film_percent": 28, "width_of_hyperbolic_range_eV": 0.0, "absorption_of_a_small_sphere_in_water_um2_per_um3": {"400 to 700 nm": 10, "700 to 1350 nm": 5.8}, "mean_interband_ε2_from_800_to_2500_nm": 16}, "structure": {"cell": {"a": 4.215, "c": 4.386}, "sites": [["Yb", "1a", 0, 0, 0], ["Ga", "2d", "1/3", "2/3", 0.4631], ["H", "2d", "1/3", "2/3", 0.0748]], "relaxed_in": "r²SCAN", "starting_structure": "a calculated one from the Alexandria database"}, "ground_state": {"method": "r²SCAN", "program": "dft", "energy_above_hull_meV_per_atom": 17, "magnetic_order": "none"}, "notes_on_the_results": {"notes": ["The free electrons' plasma energy is 2.12 eV (2.0 across c and 2.4 along c). The plasmon is given for light polarised along c, where the crystal conducts best. That polarisation's ε₁ first rises through zero at 0.40 eV, but with an ε₂ of 42 that is too damped to count as a plasmon. The lowest zero that is sharp, or has little loss, is the plasmon at 14.46 eV.", "Up to 8 eV, the mean ε₂ of the transitions between bands has a local peak of 17 at 3.8 eV. For light polarised along c, the ε₂ of the transitions between bands is already over 1 at 0.3 eV, the lowest energy that is looked at, so no onset is given. A clear window, in which it stays under 1 just above the plasmon, is looked for only where the plasmon lies under 5 eV.", "At 633 nm, by axis, ε is 14 + 17i across c and 10 + 7.2i along c. Depending on the polarisation, it reflects 46% across c and 33% along c, a contrast of 13 points.", "Between 0.5 and 5 eV, a small sphere of it in water absorbs with its most prominent peak at 1.43 eV, where its cross-section for each volume is 6.8 μm² per μm³ and ε is 2.3 + 8.6i for the polarisation that absorbs most. By 5 eV that cross-section has risen further, to 70. The sphere's plasmon needs ε₁ near −3.5 and a small ε₂.", "From 3.74 eV to 4.42 eV, ε₁ is negative for one polarisation and positive for another, and that is the widest of several such stretches. But to count as hyperbolic it has to be larger in size than ε₂ in both, and no such range is 0.05 eV wide. Within that stretch it comes nearest at 4.09 eV, where ε is −6.3 + 16i across c and 6.2 + 16i along c.", "The remaining notes are on the crystal's structure and ground state.", "Spin–orbit coupling takes the ground state's density of states at the Fermi level from 0.12 to 0.38 per eV per atom."]}, "run_times": {"this_property": ["r²SCAN single point with independent-particle optics (5 atoms, 10×10×10 k-mesh, 54 bands, k·p interpolation between the k-points): 88 s on 4 vCPUs (Intel Xeon)."]}}